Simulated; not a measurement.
{"material": "amorphous Si₈₆Al₁₄ oxide", "family": "silicate, aluminate and oxynitride glasses", "design": {"Al": 14, "Mg": 0, "Sr": 0, "La": 0, "Y": 0, "Sc": 0, "Ta": 0, "Ti": 0, "nitrogen": 0}, "nominal_atomic_percent": {"Si": 29.35, "Al": 4.78, "O": 65.87}, "method": "A learned potential (a NEP fitted to r²SCAN) cooled 16 melts of about 400 atoms from 4060 K at 7 K/ps in LAMMPS. Anions were kept from pairing in the melts, and any percentage of N in the name is of the anions. The densities and neighbours are the potential's, at 300 K, over the 16 that stayed amorphous. The mean coordination counts the anions around a cation, which lie within 2.4 Å of Al and 2.1 Å of Si. The neighbours are counted in the same way. The rest are means over small cells, which the potential quenched faster. r²SCAN in the DFT code relaxed the atoms without spin, in a cell whose volume the potential had set, and HSE06 was run on the result. A gap lies between a cell's highest filled and lowest empty levels at Γ, so tail and defect states count. The formation energy is from the elements' crystals and O₂ and N₂ molecules, with no correction. The quench is many orders of magnitude faster than any real melt's, and the glass has no hydrogen or pores, so a deposited film may be denser or lighter. This composition may crystallise or unmix when it is really melted.", "check_against_measurements": {"summary": "This method's density was compared with 56 measurements on bulk silicate, aluminate and oxynitride glasses, of which 23 were new after the potential's last refit. It was 4% low on average and 11% low at worst, in the only glass with Ta, and a change between two glasses was off by 3.7% (root mean square). Only one glass had Ti, and every one with nitrogen also had Mg, Sr, Sc, Y or La. The number density is the same quantity over the known mean mass, so it has the same errors. No deposited film was compared, and nor was any gap, formation energy or coordination number.", "properties": {"density": {"bar": "met", "least_change_taken_as_resolved": "8%"}, "number density": {"bar": "met", "least_change_taken_as_resolved": "8%"}}}, "density_g_per_cm3": {"mean": 2.229, "standard_error": 0.009}, "atoms_per_nm3": {"mean": 66.889, "standard_error": 0.278}, "mean_coordination": {"mean": 4.002, "standard_error": 0.004}, "formation_energy_ev_per_atom": {"mean": -2.923, "standard_error": 0.006}, "r2scan_gap_ev": {"mean": 5.198, "standard_error": 0.113}, "hse06_gap_ev": {"mean": 6.308, "standard_error": 0.112}, "each_glass_density_g_per_cm3": [2.264, 2.208, 2.227, 2.238, 2.25, 2.21, 2.224, 2.291, 2.221, 2.183, 2.165, 2.295, 2.179, 2.258, 2.239, 2.219], "neighbours": {"Al": {"O": {"number": 4.023, "distance_angstrom": 1.789}}, "Si": {"O": {"number": 3.998, "distance_angstrom": 1.625}}}, "small_cells": {"asked": 6, "relaxed": 6, "with_hse06": 6, "whose_relaxation_ended_early": 0, "with_crystalline_order": 0}, "run_times": ["a learned potential's quench at 7 K/ps in LAMMPS, 4 melts to a run, 4 runs (399 to 401 atoms): 5,359 to 5,476 s each on 4 vCPUs (AMD EPYC).", "a learned potential's quench of 6 small cells in LAMMPS (79 atoms): 321 s on 4 vCPUs (AMD EPYC).", "r²SCAN relaxation, 6 runs (79 to 82 atoms): 33 to 102 s each on 16 vCPUs (Intel Xeon).", "r²SCAN single point, 6 runs (79 to 82 atoms): 6 to 10 s each on 16 vCPUs (AMD EPYC).", "HSE06 single point, 6 runs (79 to 82 atoms): 14 to 22 s each on 16 vCPUs (AMD EPYC, Intel Xeon)."]}